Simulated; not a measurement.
{"formula": "ZrCoSb", "space_group": "F-43m", "property": "sound speeds, the Debye temperature, and rough estimates of the thermal conductivity", "method": {"name": "Christoffel's equation for sound, starting from the crystal as relaxed in PBE", "program": "dft", "run_in": "PBE", "by_quantity": ["Debye temperature, longitudinal speed of sound, transverse speed of sound: PBE, from the elastic constants"], "in_general": "The elastic constants, from strained cells in the ground state's own method, give the speeds and the Debye temperature. Cahill's model gives the conductivity of a glass, and Slack's formula a rough one for the crystal, with no scattering calculated and the anharmonicity guessed from Poisson's ratio. In our test on 51 measured crystals, with r²SCAN's elastic constants, Slack's was typically off by a factor of 2.6, either way. The ground state's own program gives the stresses. Our own scripts fit the elastic constants to them, and apply the published formulas."}, "structure": {"cell": {"a": 6.097}, "sites": [["Zr", "4a", 0, 0, 0], ["Co", "4c", 0.25, 0.25, 0.25], ["Sb", "4b", 0.5, 0.5, 0.5]], "relaxed_in": "PBE", "starting_structure": "a calculated one from the Open Quantum Materials Database"}, "values": {"longitudinal_sound_speed_of_a_polycrystal_in_km/s": 5.49, "shear_sound_speed_of_a_polycrystal_in_km/s": 3.14, "Debye_mean_of_the_sound_speeds_in_km/s": 3.48, "highest_sound_speed_in_any_direction_in_km/s": 5.79, "lowest_sound_speed_in_any_direction_in_km/s": 2.91, "acoustic_impedance_of_a_polycrystal_in_MRayl": 43.8, "Debye_temperature_from_the_elastic_constants_in_K": 389, "least_lattice_thermal_conductivity_at_300_K_by_Cahill's_model_in_W/(m_K)": 0.83, "lattice_thermal_conductivity_at_300_K_by_Slack's_formula_in_W/(m_K)": 30.5}, "notes_on_the_results": {"notes": ["Sound, from the elastic constants by the DFT code's PBE: in a polycrystal 5.49 km/s lengthwise and 3.14 in shear, from a bulk modulus of 136 GPa, a shear modulus of 78.5 GPa and a density of 7.97 g/cm³. Its acoustic impedance is 43.8 MRayl.", "The three waves' speeds in km/s are 5.79, 2.91 and 2.91 along a. Over all directions they range from 2.91 to 5.79.", "Debye temperature: 389 K, from a mean speed of 3.48 km/s, which is over the single crystal's directions and weights the slowest waves most.", "Cahill's model gives 0.83 W/(m K) at 300 K for the conductivity that its lattice would have as a glass, which is roughly the least that it could have.", "Slack's formula gives 31 W/(m K) at 300 K, for 3 atoms in the primitive cell and a Grüneisen parameter of 1.54, which is only guessed from Poisson's ratio, 0.26. No scattering of phonons was calculated."]}, "run_times": {"this_calculation": ["PBE relaxation in a fixed cell for the elastic constants, 2 runs (3 atoms, 7×7×7 k-mesh, 3 steps): 8 s each on 4 vCPUs (Intel Xeon)."]}}